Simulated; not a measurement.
{"formula": "Ca2Pt3InGa4", "space_group": "P-4m2", "property": "relaxed structure and formation energy", "method": {"name": "r²SCAN", "program": "our DFT code", "known_error": "On alloys and other crystals with few anions or none in our tests, it missed measured formation enthalpies by 0.05 eV per atom and volumes by 1.5% on average. Its competing phases and elements may have used any of our builds. Put on one zero, their energies agreed within 0.13 meV per atom in nine of ten, but about one magnetic run in fifty ended in another state."}, "notes": ["A learned potential took the relaxation's first steps, and DFT finished it. No distortion of lower symmetry was looked for, except any that an order of spins or orbitals brings, so the crystal may be unstable against one.", "The values with spin–orbit coupling rest on a further run, with no atom moved. All the others leave it out. In our tests on six compounds, our DFT code and VASP differed by 0.01 eV per atom on average in the coupling's effect on the formation energy.", "The hull is built from a list of measured and predicted phases of these elements, in the same method. Most of those were relaxed by a learned potential and then loosely by DFT, which in a few left the potential's cell as it was.", "In our tests the cohesive energies of 22 transition metals missed by 0.4 eV per atom on average, and a compound carries its elements' errors in proportion.", "The states at the Fermi level are averaged over about 0.1 eV.", "A label such as Pt1 counts that element's sites, in the structure's order.", "The formation energy is relative to fcc Ca, fcc Pt, tetragonal In and α-Ga.", "Our list of phases has no other structure of this formula, so none was compared."], "values": {"formation_energy_eV_per_atom": -0.811, "energy_above_hull_meV_per_atom": 51, "cohesive_energy_eV_per_atom": 4.31, "band_gap_eV": 0.0, "states_at_fermi_level_per_eV_per_atom": 0.44, "unenhanced_sommerfeld_coefficient_mJ_per_K2_per_mol_of_atoms": 1.03, "density_g_per_cm3": 8.99, "volume_Å3_per_atom": 19.57, "magnetic_order": "none", "formation_energy_with_spin_orbit_eV_per_atom": -0.794, "band_gap_with_spin_orbit_eV": 0.0, "states_at_fermi_level_with_spin_orbit_per_eV_per_atom": 0.42, "dimensions_of_bonding": 3, "is_polar": false, "nearest_neighbours_Å": {"Pt–Ga": 2.46, "In–Ga": 2.66, "Ca–Ga": 3.23}, "neighbours": {"Ca": "8 Ga (4 at 3.23 and 4 at 3.38 Å), 6 Pt (4 at 3.24 and 2 at 3.53 Å) and 2 In at 3.53 Å", "Pt1": "4 Ga at 2.66 Å, 4 In at 2.99 Å and 4 Ca at 3.53 Å [distorted cuboctahedron]", "Pt2": "5 Ga (1 at 2.46 and 4 at 2.53 Å) and 4 Ca at 3.24 Å", "In": "4 Ga at 2.66 Å, 4 Pt at 2.99 Å and 4 Ca at 3.53 Å [distorted cuboctahedron]", "Ga1 and Ga2": "4 Pt at 2.53 Å, 4 Ga at 2.99 Å and 4 Ca at 3.38 Å [distorted cuboctahedron]", "Ga3": "3 Pt (1 at 2.46 and 2 at 2.66 Å), 2 In at 2.66 Å and 4 Ca at 3.23 Å"}, "lowest_mixture_of_other_formulas": [{"formula": "Ca2Pt3Ga5", "space_group": "Ibam", "share_of_atoms": 0.75, "formation_energy_eV_per_atom": -0.875, "structure_is_by_analogy": true}, {"formula": "CaPtIn2", "space_group": "Cmcm", "share_of_atoms": 0.15, "formation_energy_eV_per_atom": -0.824, "structure_is_from": "the Materials Project"}, {"formula": "CaPt2Ga2", "space_group": "P4/nmm", "share_of_atoms": 0.062, "formation_energy_eV_per_atom": -0.955, "structure_is_from": "OQMD"}, {"formula": "PtIn2", "space_group": "Fm-3m", "share_of_atoms": 0.037, "formation_energy_eV_per_atom": -0.608, "structure_is_from": "the Materials Project"}], "energy_above_that_mixture_meV_per_atom": 51}, "structure": {"cell": {"a": 4.231, "c": 10.932}, "sites": [["Ca", "2g", 0, 0.5, 0.2589], ["Pt", "1a", 0, 0, 0], ["Pt", "2g", 0, 0.5, 0.6269], ["In", "1b", 0.5, 0.5, 0], ["Ga", "1c", 0.5, 0.5, 0.5], ["Ga", "1d", 0, 0, 0.5], ["Ga", "2g", 0, 0.5, 0.8518]], "relaxed_in": "r²SCAN", "before_relaxation": {"source": "a calculated one from the Alexandria database", "space_group": "P-4m2", "cell": {"a": 4.242, "c": 11.166}, "sites": [["Ca", "2g", 0, 0.5, 0.2586], ["Pt", "1a", 0, 0, 0], ["Pt", "2g", 0, 0.5, 0.6286], ["In", "1b", 0.5, 0.5, 0], ["Ga", "1c", 0.5, 0.5, 0.5], ["Ga", "1d", 0, 0, 0.5], ["Ga", "2g", 0, 0.5, 0.8514]]}}, "notes_on_the_results": {"notes": ["No lower state came from starting with parallel or opposed spins."]}, "run_times": {"relaxation_and_ground_state": ["The learned potential PET-MAD, first guess at the structure, which DFT may not use (10 atoms): 13 s on 4 vCPUs (AMD EPYC).", "Our DFT code, r²SCAN single point, 9 runs (10 atoms): from 15 s (196 k-points, light settings) to 32 s (196 k-points, spin-polarised, light settings) on 4 vCPUs (AMD EPYC), summing to 3.0 min.", "Our DFT code, r²SCAN single point, 3 runs (20 atoms, spin-polarised, light settings): from 15 s (98 k-points) to 17 s (108 k-points) on 16 vCPUs (AMD EPYC), summing to 48 s.", "Our DFT code, r²SCAN relaxation (10 atoms, 196 k-points, 5 steps): 29 s on 4 vCPUs (AMD EPYC).", "Our DFT code, r²SCAN relaxation (10 atoms, 432 k-points, 5 steps): 20 s on 16 vCPUs (AMD EPYC).", "Our DFT code, r²SCAN single point with band energies (10 atoms, 256 k-points, bands at 130 k-points): 15 s on 16 vCPUs (AMD EPYC).", "Our DFT code, r²SCAN single point with density of states (10 atoms, 147 k-points, 1,176-point k-mesh for the density of states): 14 s on 16 vCPUs (AMD EPYC).", "Our DFT code, r²SCAN+SOC single point with density of states (10 atoms, 147 k-points, 1,176-point k-mesh for the density of states): 36 s on 16 vCPUs (AMD EPYC).", "Together these used 50 vCPU-minutes."]}}